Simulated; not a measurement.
{"material": "amorphous Ti₀.₆La₀.₄O₁.₃₁N₀.₃₃ on 4H-SiC", "family": "amorphous insulators on GaN and silicon carbide", "design": {"channel": "4H-SiC", "host": "Ti", "guest": "La", "share": 0.4, "nitrogen": 0.2}, "what": "one periodic stack of amorphous Ti₀.₆La₀.₄O₁.₃₁N₀.₃₃ and 4H-SiC(0001), with two interfaces", "formula": "La14Ti21C120H24N14O54Si120", "method": "Quenched from the melt with the learned potential PET-MAD, and partly relaxed in r²SCAN with the channel's inner planes held. The barriers use this stack's line-up, HSE06 edges for the channel, and dielectric-dependent PBE0 edges for the vibrating glass. The channel is two mirrored halves, whose backs are capped with hydrogen and face each other across a gap.", "check_against_measurements": {"summary": "Barriers for holes were compared with 18 photoemission values from three groups, mostly of simple oxides on GaN. A change of insulator within one group's values was 0.63 eV off, against 1.03 eV for predicting no change, but among the metal oxides alone it was hardly better than predicting no change. Barriers for electrons failed the same check (1.6 eV off, no better than no change), and oxynitrides, the interface's own dipole and the other properties are unchecked.", "properties": {"barrier for holes": {"bar": "missed, with an error in a change of 0.63 eV, where 0.5 was allowed and predicting no change gives 1.03", "least_change_taken_as_resolved": "0.65 eV"}}, "failed": {"barrier for electrons": "an error in a change of 1.63 eV, against a bar of 0.50 and 1.60 for predicting no change"}}, "known_limit": "Against 12 measured cases on GaN and SiC, ten of this method's conduction edges were within about 0.8 eV, as often high as low. MgO's was about 3 eV too low, and that of an oxide of Al and Ti 1.5 eV too high. So a change in the barrier for electrons between insulators was no better than predicting none.", "caveats": ["By our own rule, a cell is partly crystallised if its cations' strongest Bragg peak is over half a perfect crystal's. Glassy ones have 0.15 to 0.4 of it, and some lie between.", "The hybrid's gaps of these glasses can miss those of real films by about 2 eV either way. Silica's is 9.9 eV against a measured 8.9 (Afanas'ev and Stesmans, 2000), and MgO's barriers on GaN are 2.3 eV for holes and 0.1 for electrons, against a measured 1.2 and 2.8 (Supardan and colleagues, 2019)."], "quench_ps": 13.8, "partly_crystallised": false, "strongest_bragg_peak_of_the_cations": 0.217, "barriers_ev": {"electrons": -0.935, "holes": 1.823}, "r2scan_gap_at_one_k_point_ev": 1.027, "largest_force_left_ev_angstrom": 0.147, "structure_from_learned_potential": {"lattice_angstrom": [[9.228, 5.328, 0.0], [-9.228, 5.328, 0.0], [0.0, 0.0, 44.134]], "sites_fractional": [["Si", 0.9988, 0.5028, 0.6207], ["Si", 0.1707, 0.8349, 0.622], ["Si", 0.006, 0.004, 0.622], ["Si", 0.1693, 0.3386, 0.6215], ["Si", 0.3352, 0.6706, 0.6212], ["Si", 0.3332, 0.164, 0.6196], ["Si", 0.5026, 0.5053, 0.6215], ["Si", 0.6671, 0.836, 0.6226], ["Si", 0.5043, 0.003, 0.6195], ["Si", 0.6674, 0.3363, 0.6211], ["Si", 0.8364, 0.6708, 0.622], ["Si", 0.8339, 0.1701, 0.6221], ["C", 0.1679, 0.6687, 0.6068], ["C", 0.3357, 0.0003, 0.606], ["C", 0.1699, 0.1709, 0.6068], ["C", 0.3364, 0.5036, 0.6069], ["C", 0.5022, 0.8363, 0.6066], ["C", 0.4997, 0.3359, 0.6078], ["C", 0.6688, 0.6697, 0.6075], ["C", 0.8358, 0.0023, 0.6079], ["C", 0.6685, 0.1706, 0.6064], ["C", 0.832, 0.5023, 0.6067], ["C", 0.0038, 0.8357, 0.6077], ["C", 0.0012, 0.3354, 0.6073], ["Si", 0.1668, 0.6671, 0.5641], ["Si", 0.3333, 0.9996, 0.5636], ["Si", 0.1668, 0.1673, 0.564], ["Si", 0.3339, 0.5006, 0.5641], ["Si", 0.5005, 0.8338, 0.564], ["Si", 0.4999, 0.3342, 0.5641], ["Si", 0.6669, 0.6673, 0.5644], ["Si", 0.8336, 0.0002, 0.5648], ["Si", 0.6673, 0.1675, 0.5638], ["Si", 0.8329, 0.5003, 0.5641], ["Si", 0.0005, 0.8334, 0.5645], ["Si", 0.0001, 0.3334, 0.5643], ["C", 0.1667, 0.5, 0.5497], ["C", 0.3333, 0.8333, 0.5497], ["C", 0.1667, 1.0, 0.5497], ["C", 0.3333, 0.3333, 0.5497], ["C", 0.5, 0.6667, 0.5497], ["C", 0.5, 0.1667, 0.5497], ["C", 0.6667, 0.5, 0.5497], ["C", 0.8333, 0.8333, 0.5497], ["C", 0.6667, 1.0, 0.5497], ["C", 0.8333, 0.3333, 0.5497], ["C", 0.0, 0.6667, 0.5497], ["C", 0.0, 0.1667, 0.5497], ["Si", 0.1667, 0.5, 0.5068], ["Si", 0.3333, 0.8333, 0.5068], ["Si", 0.1667, 1.0, 0.5068], ["Si", 0.3333, 0.3333, 0.5068], ["Si", 0.5, 0.6667, 0.5068], ["Si", 0.5, 0.1667, 0.5068], ["Si", 0.6667, 0.5, 0.5068], ["Si", 0.8333, 0.8333, 0.5068], ["Si", 0.6667, 1.0, 0.5068], ["Si", 0.8333, 0.3333, 0.5068], ["Si", 0.0, 0.6667, 0.5068], ["Si", 0.0, 0.1667, 0.5068], ["C", 0.1667, 0.6667, 0.4925], ["C", 0.3333, 0.0, 0.4925], ["C", 0.1667, 0.1667, 0.4925], ["C", 0.3333, 0.5, 0.4925], ["C", 0.5, 0.8333, 0.4925], ["C", 0.5, 0.3333, 0.4925], ["C", 0.6667, 0.6667, 0.4925], ["C", 0.8333, 0.0, 0.4925], ["C", 0.6667, 0.1667, 0.4925], ["C", 0.8333, 0.5, 0.4925], ["C", 0.0, 0.8333, 0.4925], ["C", 0.0, 0.3333, 0.4925], ["Si", 0.1667, 0.6667, 0.4498], ["Si", 0.3333, 0.0, 0.4498], ["Si", 0.1667, 0.1667, 0.4498], ["Si", 0.3333, 0.5, 0.4498], ["Si", 0.5, 0.8333, 0.4498], ["Si", 0.5, 0.3333, 0.4498], ["Si", 0.6667, 0.6667, 0.4498], ["Si", 0.8333, 0.0, 0.4498], ["Si", 0.6667, 0.1667, 0.4498], ["Si", 0.8333, 0.5, 0.4498], ["Si", 0.0, 0.8333, 0.4498], ["Si", 0.0, 0.3333, 0.4498], ["C", 1.0, 0.5, 0.4356], ["C", 0.1667, 0.8333, 0.4356], ["C", 0.0, 0.0, 0.4356], ["C", 0.1667, 0.3333, 0.4356], ["C", 0.3333, 0.6667, 0.4356], ["C", 0.3333, 0.1667, 0.4356], ["C", 0.5, 0.5, 0.4356], ["C", 0.6667, 0.8333, 0.4356], ["C", 0.5, 1.0, 0.4356], ["C", 0.6667, 0.3333, 0.4356], ["C", 0.8333, 0.6667, 0.4356], ["C", 0.8333, 0.1667, 0.4356], ["Si", 1.0, 0.5, 0.3927], ["Si", 0.1667, 0.8333, 0.3927], ["Si", 0.0, 0.0, 0.3927], ["Si", 0.1667, 0.3333, 0.3927], ["Si", 0.3333, 0.6667, 0.3927], ["Si", 0.3333, 0.1667, 0.3927], ["Si", 0.5, 0.5, 0.3927], ["Si", 0.6667, 0.8333, 0.3927], ["Si", 0.5, 1.0, 0.3927], ["Si", 0.6667, 0.3333, 0.3927], ["Si", 0.8333, 0.6667, 0.3927], ["Si", 0.8333, 0.1667, 0.3927], ["C", 0.1667, 0.6667, 0.3784], ["C", 0.3333, 0.0, 0.3784], ["C", 0.1667, 0.1667, 0.3784], ["C", 0.3333, 0.5, 0.3784], ["C", 0.5, 0.8333, 0.3784], ["C", 0.5, 0.3333, 0.3784], ["C", 0.6667, 0.6667, 0.3784], ["C", 0.8333, 0.0, 0.3784], ["C", 0.6667, 0.1667, 0.3784], ["C", 0.8333, 0.5, 0.3784], ["C", 0.0, 0.8333, 0.3784], ["C", 0.0, 0.3333, 0.3784], ["H", 0.1667, 0.6667, 0.3542], ["H", 0.3333, 0.0, 0.3542], ["H", 0.1667, 0.1667, 0.3542], ["H", 0.3333, 0.5, 0.3542], ["H", 0.5, 0.8333, 0.3542], ["H", 0.5, 0.3333, 0.3542], ["H", 0.6667, 0.6667, 0.3542], ["H", 0.8333, 0.0, 0.3542], ["H", 0.6667, 0.1667, 0.3542], ["H", 0.8333, 0.5, 0.3542], ["H", 0.0, 0.8333, 0.3542], ["H", 0.0, 0.3333, 0.3542], ["Si", 0.0002, 0.5015, 0.0039], ["Si", 0.1668, 0.8318, 0.001], ["Si", 0.9961, 0.9966, 0.9997], ["Si", 0.166, 0.3333, 0.9997], ["Si", 0.3325, 0.6629, 0.0004], ["Si", 0.3296, 0.1655, 0.9991], ["Si", 0.5005, 0.5004, 0.9965], ["Si", 0.6634, 0.835, 0.9994], ["Si", 0.4999, 0.0026, 0.9989], ["Si", 0.6688, 0.3351, 0.0], ["Si", 0.8333, 0.6649, 0.0018], ["Si", 0.8347, 0.1704, 0.9997], ["C", 0.1684, 0.6677, 0.0155], ["C", 0.3321, 0.0001, 0.0138], ["C", 0.1634, 0.1653, 0.0137], ["C", 0.3342, 0.4976, 0.014], ["C", 0.4976, 0.834, 0.014], ["C", 0.499, 0.3334, 0.0131], ["C", 0.666, 0.6672, 0.0132], ["C", 0.8317, 0.0014, 0.0136], ["C", 0.6674, 0.1671, 0.0139], ["C", 0.8327, 0.5003, 0.016], ["C", 0.0002, 0.8324, 0.0147], ["C", 0.0007, 0.3336, 0.0151], ["Si", 0.1676, 0.6674, 0.0577], ["Si", 0.3333, 0.0002, 0.0568], ["Si", 0.1663, 0.1667, 0.0566], ["Si", 0.3339, 0.4992, 0.0566], ["Si", 0.4997, 0.8336, 0.0567], ["Si", 0.4995, 0.3336, 0.0562], ["Si", 0.6658, 0.6663, 0.0565], ["Si", 0.8329, 0.0004, 0.0566], ["Si", 0.6667, 0.1664, 0.0567], ["Si", 0.8326, 0.4999, 0.0579], ["Si", 0.0002, 0.8334, 0.0573], ["Si", 0.0002, 0.3328, 0.0575], ["C", 0.1667, 0.5, 0.0712], ["C", 0.3333, 0.8333, 0.0712], ["C", 0.1667, 1.0, 0.0712], ["C", 0.3333, 0.3333, 0.0712], ["C", 0.5, 0.6667, 0.0712], ["C", 0.5, 0.1667, 0.0712], ["C", 0.6667, 0.5, 0.0712], ["C", 0.8333, 0.8333, 0.0712], ["C", 0.6667, 1.0, 0.0712], ["C", 0.8333, 0.3333, 0.0712], ["C", 0.0, 0.6667, 0.0712], ["C", 0.0, 0.1667, 0.0712], ["Si", 0.1667, 0.5, 0.1141], ["Si", 0.3333, 0.8333, 0.1141], ["Si", 0.1667, 1.0, 0.1141], ["Si", 0.3333, 0.3333, 0.1141], ["Si", 0.5, 0.6667, 0.1141], ["Si", 0.5, 0.1667, 0.1141], ["Si", 0.6667, 0.5, 0.1141], ["Si", 0.8333, 0.8333, 0.1141], ["Si", 0.6667, 1.0, 0.1141], ["Si", 0.8333, 0.3333, 0.1141], ["Si", 0.0, 0.6667, 0.1141], ["Si", 0.0, 0.1667, 0.1141], ["C", 0.1667, 0.6667, 0.1284], ["C", 0.3333, 0.0, 0.1284], ["C", 0.1667, 0.1667, 0.1284], ["C", 0.3333, 0.5, 0.1284], ["C", 0.5, 0.8333, 0.1284], ["C", 0.5, 0.3333, 0.1284], ["C", 0.6667, 0.6667, 0.1284], ["C", 0.8333, 0.0, 0.1284], ["C", 0.6667, 0.1667, 0.1284], ["C", 0.8333, 0.5, 0.1284], ["C", 0.0, 0.8333, 0.1284], ["C", 0.0, 0.3333, 0.1284], ["Si", 0.1667, 0.6667, 0.1712], ["Si", 0.3333, 0.0, 0.1712], ["Si", 0.1667, 0.1667, 0.1712], ["Si", 0.3333, 0.5, 0.1712], ["Si", 0.5, 0.8333, 0.1712], ["Si", 0.5, 0.3333, 0.1712], ["Si", 0.6667, 0.6667, 0.1712], ["Si", 0.8333, 0.0, 0.1712], ["Si", 0.6667, 0.1667, 0.1712], ["Si", 0.8333, 0.5, 0.1712], ["Si", 0.0, 0.8333, 0.1712], ["Si", 0.0, 0.3333, 0.1712], ["C", 1.0, 0.5, 0.1853], ["C", 0.1667, 0.8333, 0.1853], ["C", 0.0, 0.0, 0.1853], ["C", 0.1667, 0.3333, 0.1853], ["C", 0.3333, 0.6667, 0.1853], ["C", 0.3333, 0.1667, 0.1853], ["C", 0.5, 0.5, 0.1853], ["C", 0.6667, 0.8333, 0.1853], ["C", 0.5, 1.0, 0.1853], ["C", 0.6667, 0.3333, 0.1853], ["C", 0.8333, 0.6667, 0.1853], ["C", 0.8333, 0.1667, 0.1853], ["Si", 1.0, 0.5, 0.2282], ["Si", 0.1667, 0.8333, 0.2282], ["Si", 0.0, 0.0, 0.2282], ["Si", 0.1667, 0.3333, 0.2282], ["Si", 0.3333, 0.6667, 0.2282], ["Si", 0.3333, 0.1667, 0.2282], ["Si", 0.5, 0.5, 0.2282], ["Si", 0.6667, 0.8333, 0.2282], ["Si", 0.5, 1.0, 0.2282], ["Si", 0.6667, 0.3333, 0.2282], ["Si", 0.8333, 0.6667, 0.2282], ["Si", 0.8333, 0.1667, 0.2282], ["C", 0.1667, 0.6667, 0.2425], ["C", 0.3333, 0.0, 0.2425], ["C", 0.1667, 0.1667, 0.2425], ["C", 0.3333, 0.5, 0.2425], ["C", 0.5, 0.8333, 0.2425], ["C", 0.5, 0.3333, 0.2425], ["C", 0.6667, 0.6667, 0.2425], ["C", 0.8333, 0.0, 0.2425], ["C", 0.6667, 0.1667, 0.2425], ["C", 0.8333, 0.5, 0.2425], ["C", 0.0, 0.8333, 0.2425], ["C", 0.0, 0.3333, 0.2425], ["H", 0.1667, 0.6667, 0.2667], ["H", 0.3333, 0.0, 0.2667], ["H", 0.1667, 0.1667, 0.2667], ["H", 0.3333, 0.5, 0.2667], ["H", 0.5, 0.8333, 0.2667], ["H", 0.5, 0.3333, 0.2667], ["H", 0.6667, 0.6667, 0.2667], ["H", 0.8333, 0.0, 0.2667], ["H", 0.6667, 0.1667, 0.2667], ["H", 0.8333, 0.5, 0.2667], ["H", 0.0, 0.8333, 0.2667], ["H", 0.0, 0.3333, 0.2667], ["La", 0.6624, 0.2282, 0.8316], ["O", 0.4265, 0.7193, 0.778], ["O", 0.0569, 0.5598, 0.7488], ["Ti", 0.5802, 0.7255, 0.8046], ["O", 0.9266, 0.0533, 0.7489], ["La", 0.7311, 0.5252, 0.6964], ["O", 0.445, 0.197, 0.8596], ["O", 0.157, 0.8132, 0.9627], ["O", 0.0187, 0.6734, 0.8045], ["O", 0.7051, 0.0871, 0.7193], ["O", 0.7341, 0.6839, 0.7875], ["O", 0.7749, 0.4777, 0.7612], ["Ti", 0.8082, 0.1077, 0.8941], ["O", 0.3167, 0.1574, 0.9624], ["Ti", 0.1242, 0.3255, 0.8124], ["O", 0.6979, 0.2173, 0.8957], ["O", 0.2099, 0.1206, 0.7309], ["O", 0.9997, 0.507, 0.9667], ["O", 0.6174, 0.4155, 0.819], ["O", 0.9742, 0.2904, 0.902], ["O", 0.6085, 0.9035, 0.8983], ["Ti", 0.8238, 0.8475, 0.7581], ["O", 0.6583, 0.3344, 0.6587], ["O", 0.3246, 0.651, 0.9639], ["O", 0.712, 0.7784, 0.7266], ["O", 0.8559, 0.1992, 0.962], ["La", 0.5171, 0.2506, 0.9279], ["Ti", 0.1079, 0.2072, 0.7462], ["Ti", 0.1804, 0.9415, 0.7433], ["N", 0.3418, 0.6675, 0.6599], ["La", 0.517, 0.9646, 0.7517], ["O", 0.5052, 0.5111, 0.6608], ["Ti", 0.999, 0.6786, 0.9407], ["N", 0.8164, 0.1719, 0.6608], ["O", 0.7167, 0.5114, 0.8948], ["La", 0.2615, 0.7291, 0.8177], ["N", 0.2052, 0.2203, 0.8276], ["La", 0.8547, 0.0008, 0.6902], ["N", 0.1892, 0.374, 0.7717], ["La", 0.4136, 0.399, 0.8545], ["O", 0.7271, 0.8234, 0.8394], ["O", 0.509, 0.0152, 0.6578], ["La", 0.3213, 0.3083, 0.6905], ["O", 0.9763, 0.7837, 0.9124], ["La", 0.7296, 0.7473, 0.9267], ["N", 0.8941, 0.4673, 0.8548], ["Ti", 0.3317, 0.4494, 0.9348], ["Ti", 0.0044, 0.3565, 0.9432], ["O", 0.8447, 0.66, 0.9639], ["N", 0.1561, 0.9275, 0.8468], ["O", 0.1784, 0.4768, 0.8399], ["O", 0.4957, 0.0094, 0.9622], ["La", 0.1281, 0.062, 0.9227], ["Ti", 0.1652, 0.0332, 0.814], ["O", 0.6393, 0.1667, 0.7799], ["Ti", 0.828, 0.4227, 0.8918], ["O", 0.4872, 0.1439, 0.706], ["O", 0.6818, 0.3433, 0.9638], ["La", 0.1364, 0.5377, 0.694], ["Ti", 0.6108, 0.4793, 0.7797], ["O", 0.9863, 0.9787, 0.9634], ["O", 0.8862, 0.0012, 0.9051], ["N", 0.5, 0.5059, 0.9573], ["O", 0.258, 0.9729, 0.7821], ["O", 0.0224, 0.0153, 0.6584], ["O", 0.8344, 0.6694, 0.659], ["N", 0.2955, 0.555, 0.9038], ["Ti", 0.5803, 0.8803, 0.8575], ["O", 0.3332, 0.1467, 0.6575], ["N", 0.6544, 0.8258, 0.6614], ["O", 0.3765, 0.5892, 0.7177], ["N", 0.1562, 0.3373, 0.9597], ["O", 0.4613, 0.6983, 0.8398], ["O", 0.2809, 0.8835, 0.7196], ["Ti", 0.9591, 0.6354, 0.7653], ["O", 0.9933, 0.5107, 0.657], ["Ti", 0.4935, 0.677, 0.6794], ["O", 0.9702, 0.9494, 0.8036], ["Ti", 0.3812, 0.5228, 0.7574], ["O", 0.2182, 0.7242, 0.8713], ["N", 0.9823, 0.8054, 0.7456], ["Ti", 0.6921, 0.1985, 0.6843], ["O", 0.197, 0.8496, 0.6589], ["O", 0.0845, 0.2894, 0.7143], ["O", 0.9272, 0.212, 0.8064], ["La", 0.8527, 0.2889, 0.7529], ["Ti", 0.3386, 0.0011, 0.8658], ["O", 0.334, 0.3114, 0.9073], ["Ti", 0.1471, 0.5368, 0.8804], ["N", 0.7029, 0.919, 0.7863], ["La", 0.892, 0.6881, 0.8444], ["O", 0.4646, 0.5199, 0.7991], ["O", 0.1811, 0.3501, 0.6585], ["O", 0.6575, 0.838, 0.9627], ["N", 0.4675, 0.9562, 0.8437], ["O", 0.7691, 0.0708, 0.8527], ["La", 0.3867, 0.8216, 0.9278], ["O", 0.8145, 0.3676, 0.7076], ["Ti", 0.8378, 0.0062, 0.8158], ["Ti", 0.3584, 0.0042, 0.6801], ["O", 0.3249, 0.0003, 0.9071], ["O", 0.0114, 0.5379, 0.9139], ["N", 0.4897, 0.437, 0.7453]]}, "structure_after_r2scan": {"lattice_angstrom": [[9.228, 5.328, 0.0], [-9.228, 5.328, 0.0], [0.0, 0.0, 44.134]], "sites_fractional": [["Si", 0.9986, 0.5056, 0.6215], ["Si", 0.1698, 0.8353, 0.6209], ["Si", 0.0052, 0.0025, 0.621], ["Si", 0.1723, 0.3362, 0.6218], ["Si", 0.3344, 0.668, 0.6215], ["Si", 0.3323, 0.1624, 0.6192], ["Si", 0.5025, 0.5036, 0.6208], ["Si", 0.6654, 0.8339, 0.6218], ["Si", 0.5034, 0.0017, 0.6187], ["Si", 0.6679, 0.3359, 0.6213], ["Si", 0.836, 0.6731, 0.6197], ["Si", 0.8337, 0.1684, 0.6218], ["C", 0.1676, 0.6679, 0.6071], ["C", 0.3358, 0.9998, 0.6054], ["C", 0.1695, 0.1693, 0.6064], ["C", 0.3363, 0.5024, 0.6066], ["C", 0.5005, 0.8346, 0.6065], ["C", 0.5001, 0.3344, 0.6078], ["C", 0.6672, 0.6687, 0.6065], ["C", 0.8349, 0.0012, 0.6076], ["C", 0.6686, 0.1702, 0.6064], ["C", 0.8323, 0.5023, 0.6067], ["C", 0.0043, 0.8362, 0.6063], ["C", 0.0027, 0.3371, 0.6085], ["Si", 0.1668, 0.6668, 0.5642], ["Si", 0.3334, 0.9994, 0.5632], ["Si", 0.167, 0.1673, 0.5639], ["Si", 0.3338, 0.5004, 0.5641], ["Si", 0.4999, 0.8332, 0.5639], ["Si", 0.5, 0.3338, 0.5641], ["Si", 0.6664, 0.6671, 0.5639], ["Si", 0.8333, 0.9999, 0.5645], ["Si", 0.6672, 0.1675, 0.5638], ["Si", 0.833, 0.5001, 0.564], ["Si", 0.001, 0.8338, 0.5639], ["Si", 0.0006, 0.3339, 0.5648], ["C", 0.1667, 0.5, 0.5497], ["C", 0.3333, 0.8333, 0.5497], ["C", 0.1667, 1.0, 0.5497], ["C", 0.3333, 0.3333, 0.5497], ["C", 0.5, 0.6667, 0.5497], ["C", 0.5, 0.1667, 0.5497], ["C", 0.6667, 0.5, 0.5497], ["C", 0.8333, 0.8333, 0.5497], ["C", 0.6667, 1.0, 0.5497], ["C", 0.8333, 0.3333, 0.5497], ["C", 0.0, 0.6667, 0.5497], ["C", 0.0, 0.1667, 0.5497], ["Si", 0.1667, 0.5, 0.5068], ["Si", 0.3333, 0.8333, 0.5068], ["Si", 0.1667, 1.0, 0.5068], ["Si", 0.3333, 0.3333, 0.5068], ["Si", 0.5, 0.6667, 0.5068], ["Si", 0.5, 0.1667, 0.5068], ["Si", 0.6667, 0.5, 0.5068], ["Si", 0.8333, 0.8333, 0.5068], ["Si", 0.6667, 1.0, 0.5068], ["Si", 0.8333, 0.3333, 0.5068], ["Si", 0.0, 0.6667, 0.5068], ["Si", 0.0, 0.1667, 0.5068], ["C", 0.1667, 0.6667, 0.4925], ["C", 0.3333, 0.0, 0.4925], ["C", 0.1667, 0.1667, 0.4925], ["C", 0.3333, 0.5, 0.4925], ["C", 0.5, 0.8333, 0.4925], ["C", 0.5, 0.3333, 0.4925], ["C", 0.6667, 0.6667, 0.4925], ["C", 0.8333, 0.0, 0.4925], ["C", 0.6667, 0.1667, 0.4925], ["C", 0.8333, 0.5, 0.4925], ["C", 0.0, 0.8333, 0.4925], ["C", 0.0, 0.3333, 0.4925], ["Si", 0.1667, 0.6667, 0.4498], ["Si", 0.3333, 0.0, 0.4498], ["Si", 0.1667, 0.1667, 0.4498], ["Si", 0.3333, 0.5, 0.4498], ["Si", 0.5, 0.8333, 0.4498], ["Si", 0.5, 0.3333, 0.4498], ["Si", 0.6667, 0.6667, 0.4498], ["Si", 0.8333, 0.0, 0.4498], ["Si", 0.6667, 0.1667, 0.4498], ["Si", 0.8333, 0.5, 0.4498], ["Si", 0.0, 0.8333, 0.4498], ["Si", 0.0, 0.3333, 0.4498], ["C", 1.0, 0.5, 0.4356], ["C", 0.1667, 0.8333, 0.4356], ["C", 0.0, 0.0, 0.4356], ["C", 0.1667, 0.3333, 0.4356], ["C", 0.3333, 0.6667, 0.4356], ["C", 0.3333, 0.1667, 0.4356], ["C", 0.5, 0.5, 0.4356], ["C", 0.6667, 0.8333, 0.4356], ["C", 0.5, 1.0, 0.4356], ["C", 0.6667, 0.3333, 0.4356], ["C", 0.8333, 0.6667, 0.4356], ["C", 0.8333, 0.1667, 0.4356], ["Si", 1.0, 0.5, 0.3927], ["Si", 0.1667, 0.8333, 0.3927], ["Si", 0.0, 0.0, 0.3927], ["Si", 0.1667, 0.3333, 0.3927], ["Si", 0.3333, 0.6667, 0.3927], ["Si", 0.3333, 0.1667, 0.3927], ["Si", 0.5, 0.5, 0.3927], ["Si", 0.6667, 0.8333, 0.3927], ["Si", 0.5, 1.0, 0.3927], ["Si", 0.6667, 0.3333, 0.3927], ["Si", 0.8333, 0.6667, 0.3927], ["Si", 0.8333, 0.1667, 0.3927], ["C", 0.1667, 0.6667, 0.3784], ["C", 0.3333, 0.0, 0.3784], ["C", 0.1667, 0.1667, 0.3784], ["C", 0.3333, 0.5, 0.3784], ["C", 0.5, 0.8333, 0.3784], ["C", 0.5, 0.3333, 0.3784], ["C", 0.6667, 0.6667, 0.3784], ["C", 0.8333, 0.0, 0.3784], ["C", 0.6667, 0.1667, 0.3784], ["C", 0.8333, 0.5, 0.3784], ["C", 0.0, 0.8333, 0.3784], ["C", 0.0, 0.3333, 0.3784], ["H", 0.1667, 0.6667, 0.3542], ["H", 0.3333, 0.0, 0.3542], ["H", 0.1667, 0.1667, 0.3542], ["H", 0.3333, 0.5, 0.3542], ["H", 0.5, 0.8333, 0.3542], ["H", 0.5, 0.3333, 0.3542], ["H", 0.6667, 0.6667, 0.3542], ["H", 0.8333, 0.0, 0.3542], ["H", 0.6667, 0.1667, 0.3542], ["H", 0.8333, 0.5, 0.3542], ["H", 0.0, 0.8333, 0.3542], ["H", 0.0, 0.3333, 0.3542], ["Si", 0.9988, 0.4981, 0.004], ["Si", 0.1643, 0.8284, 0.0009], ["Si", 0.9937, 0.9932, 0.9999], ["Si", 0.1649, 0.3305, 0.9998], ["Si", 0.3294, 0.6607, 0.0009], ["Si", 0.3274, 0.1619, 0.9995], ["Si", 0.498, 0.4974, 0.996], ["Si", 0.6611, 0.8326, 0.9989], ["Si", 0.4989, 0.0018, 0.9995], ["Si", 0.6679, 0.3326, 0.9997], ["Si", 0.8334, 0.6624, 0.002], ["Si", 0.8325, 0.1664, 0.0001], ["C", 0.1658, 0.6651, 0.0156], ["C", 0.3301, 0.9971, 0.0138], ["C", 0.1617, 0.1625, 0.0137], ["C", 0.3331, 0.4959, 0.0138], ["C", 0.4962, 0.8321, 0.0139], ["C", 0.4977, 0.3309, 0.0126], ["C", 0.665, 0.665, 0.0124], ["C", 0.8296, 0.9981, 0.0135], ["C", 0.6666, 0.1657, 0.0141], ["C", 0.8315, 0.4974, 0.0158], ["C", 0.999, 0.8302, 0.0148], ["C", 0.9992, 0.3307, 0.0151], ["Si", 0.167, 0.667, 0.0578], ["Si", 0.3326, 0.9993, 0.0568], ["Si", 0.1658, 0.1662, 0.0567], ["Si", 0.3337, 0.4988, 0.0567], ["Si", 0.4995, 0.8334, 0.0567], ["Si", 0.4993, 0.3332, 0.0561], ["Si", 0.6656, 0.6659, 0.0563], ["Si", 0.8323, 0.9997, 0.0567], ["Si", 0.6666, 0.1662, 0.0568], ["Si", 0.8324, 0.4993, 0.0579], ["Si", 0.0001, 0.833, 0.0574], ["Si", 0.0, 0.3324, 0.0576], ["C", 0.1667, 0.5, 0.0712], ["C", 0.3333, 0.8333, 0.0712], ["C", 0.1667, 1.0, 0.0712], ["C", 0.3333, 0.3333, 0.0712], ["C", 0.5, 0.6667, 0.0712], ["C", 0.5, 0.1667, 0.0712], ["C", 0.6667, 0.5, 0.0712], ["C", 0.8333, 0.8333, 0.0712], ["C", 0.6667, 1.0, 0.0712], ["C", 0.8333, 0.3333, 0.0712], ["C", 0.0, 0.6667, 0.0712], ["C", 0.0, 0.1667, 0.0712], ["Si", 0.1667, 0.5, 0.1141], ["Si", 0.3333, 0.8333, 0.1141], ["Si", 0.1667, 1.0, 0.1141], ["Si", 0.3333, 0.3333, 0.1141], ["Si", 0.5, 0.6667, 0.1141], ["Si", 0.5, 0.1667, 0.1141], ["Si", 0.6667, 0.5, 0.1141], ["Si", 0.8333, 0.8333, 0.1141], ["Si", 0.6667, 1.0, 0.1141], ["Si", 0.8333, 0.3333, 0.1141], ["Si", 0.0, 0.6667, 0.1141], ["Si", 0.0, 0.1667, 0.1141], ["C", 0.1667, 0.6667, 0.1284], ["C", 0.3333, 0.0, 0.1284], ["C", 0.1667, 0.1667, 0.1284], ["C", 0.3333, 0.5, 0.1284], ["C", 0.5, 0.8333, 0.1284], ["C", 0.5, 0.3333, 0.1284], ["C", 0.6667, 0.6667, 0.1284], ["C", 0.8333, 0.0, 0.1284], ["C", 0.6667, 0.1667, 0.1284], ["C", 0.8333, 0.5, 0.1284], ["C", 0.0, 0.8333, 0.1284], ["C", 0.0, 0.3333, 0.1284], ["Si", 0.1667, 0.6667, 0.1712], ["Si", 0.3333, 0.0, 0.1712], ["Si", 0.1667, 0.1667, 0.1712], ["Si", 0.3333, 0.5, 0.1712], ["Si", 0.5, 0.8333, 0.1712], ["Si", 0.5, 0.3333, 0.1712], ["Si", 0.6667, 0.6667, 0.1712], ["Si", 0.8333, 0.0, 0.1712], ["Si", 0.6667, 0.1667, 0.1712], ["Si", 0.8333, 0.5, 0.1712], ["Si", 0.0, 0.8333, 0.1712], ["Si", 0.0, 0.3333, 0.1712], ["C", 1.0, 0.5, 0.1853], ["C", 0.1667, 0.8333, 0.1853], ["C", 0.0, 0.0, 0.1853], ["C", 0.1667, 0.3333, 0.1853], ["C", 0.3333, 0.6667, 0.1853], ["C", 0.3333, 0.1667, 0.1853], ["C", 0.5, 0.5, 0.1853], ["C", 0.6667, 0.8333, 0.1853], ["C", 0.5, 1.0, 0.1853], ["C", 0.6667, 0.3333, 0.1853], ["C", 0.8333, 0.6667, 0.1853], ["C", 0.8333, 0.1667, 0.1853], ["Si", 1.0, 0.5, 0.2282], ["Si", 0.1667, 0.8333, 0.2282], ["Si", 0.0, 0.0, 0.2282], ["Si", 0.1667, 0.3333, 0.2282], ["Si", 0.3333, 0.6667, 0.2282], ["Si", 0.3333, 0.1667, 0.2282], ["Si", 0.5, 0.5, 0.2282], ["Si", 0.6667, 0.8333, 0.2282], ["Si", 0.5, 1.0, 0.2282], ["Si", 0.6667, 0.3333, 0.2282], ["Si", 0.8333, 0.6667, 0.2282], ["Si", 0.8333, 0.1667, 0.2282], ["C", 0.1667, 0.6667, 0.2425], ["C", 0.3333, 0.0, 0.2425], ["C", 0.1667, 0.1667, 0.2425], ["C", 0.3333, 0.5, 0.2425], ["C", 0.5, 0.8333, 0.2425], ["C", 0.5, 0.3333, 0.2425], ["C", 0.6667, 0.6667, 0.2425], ["C", 0.8333, 0.0, 0.2425], ["C", 0.6667, 0.1667, 0.2425], ["C", 0.8333, 0.5, 0.2425], ["C", 0.0, 0.8333, 0.2425], ["C", 0.0, 0.3333, 0.2425], ["H", 0.1667, 0.6667, 0.2667], ["H", 0.3333, 0.0, 0.2667], ["H", 0.1667, 0.1667, 0.2667], ["H", 0.3333, 0.5, 0.2667], ["H", 0.5, 0.8333, 0.2667], ["H", 0.5, 0.3333, 0.2667], ["H", 0.6667, 0.6667, 0.2667], ["H", 0.8333, 0.0, 0.2667], ["H", 0.6667, 0.1667, 0.2667], ["H", 0.8333, 0.5, 0.2667], ["H", 0.0, 0.8333, 0.2667], ["H", 0.0, 0.3333, 0.2667], ["La", 0.6604, 0.1992, 0.8307], ["O", 0.4227, 0.6958, 0.7775], ["O", 0.0455, 0.5405, 0.749], ["Ti", 0.5796, 0.7007, 0.8038], ["O", 0.9304, 0.0305, 0.7483], ["La", 0.8119, 0.5497, 0.6929], ["O", 0.4569, 0.1824, 0.8636], ["O", 0.1505, 0.8066, 0.9623], ["O", 0.0179, 0.6494, 0.8066], ["O", 0.6953, 0.0687, 0.7184], ["O", 0.7124, 0.6491, 0.7827], ["O", 0.7639, 0.4409, 0.765], ["Ti", 0.813, 0.087, 0.8943], ["O", 0.3122, 0.1512, 0.9625], ["Ti", 0.116, 0.2964, 0.8107], ["O", 0.6925, 0.1789, 0.8994], ["O", 0.2056, 0.0831, 0.7293], ["O", 0.9998, 0.4994, 0.9665], ["O", 0.5684, 0.3486, 0.8153], ["O", 0.9797, 0.2717, 0.9012], ["O", 0.6099, 0.8634, 0.8982], ["Ti", 0.8187, 0.8198, 0.7562], ["O", 0.6672, 0.3364, 0.6592], ["O", 0.3166, 0.6476, 0.9644], ["O", 0.7114, 0.765, 0.724], ["O", 0.8524, 0.1901, 0.9622], ["La", 0.5107, 0.2336, 0.929], ["Ti", 0.1135, 0.1797, 0.7454], ["Ti", 0.172, 0.9055, 0.7415], ["N", 0.3407, 0.6586, 0.6605], ["La", 0.5104, 0.9367, 0.7512], ["O", 0.5057, 0.5095, 0.6597], ["Ti", 0.9975, 0.6591, 0.9415], ["N", 0.8149, 0.166, 0.6605], ["O", 0.7034, 0.479, 0.897], ["La", 0.2606, 0.7046, 0.8183], ["N", 0.2055, 0.1904, 0.82], ["La", 0.8543, 0.9908, 0.6893], ["N", 0.1682, 0.3546, 0.7698], ["La", 0.4049, 0.3678, 0.8518], ["O", 0.7233, 0.7973, 0.8378], ["O", 0.5076, 0.0109, 0.6571], ["La", 0.3602, 0.3049, 0.6928], ["O", 0.9729, 0.7569, 0.9105], ["La", 0.7255, 0.7283, 0.9283], ["N", 0.8671, 0.417, 0.8556], ["Ti", 0.3251, 0.4289, 0.9335], ["Ti", 0.0001, 0.3439, 0.9433], ["O", 0.8478, 0.6537, 0.964], ["N", 0.1672, 0.9164, 0.8464], ["O", 0.1772, 0.4367, 0.8407], ["O", 0.4973, 0.0131, 0.9626], ["La", 0.1264, 0.0348, 0.9244], ["Ti", 0.1604, 0.9993, 0.8112], ["O", 0.634, 0.1324, 0.7797], ["Ti", 0.8082, 0.3847, 0.8934], ["O", 0.4813, 0.1438, 0.7041], ["O", 0.682, 0.3408, 0.9633], ["La", 0.1319, 0.4856, 0.6917], ["Ti", 0.5877, 0.4368, 0.7788], ["O", 0.9797, 0.9705, 0.9635], ["O", 0.8892, 0.9784, 0.9045], ["N", 0.4946, 0.4989, 0.9561], ["O", 0.2516, 0.9352, 0.7801], ["O", 0.018, 0.0081, 0.6573], ["O", 0.8379, 0.6843, 0.6565], ["N", 0.286, 0.5374, 0.9035], ["Ti", 0.5816, 0.8525, 0.8579], ["O", 0.3319, 0.1403, 0.6567], ["N", 0.6492, 0.8194, 0.6606], ["O", 0.3737, 0.5612, 0.7175], ["N", 0.1545, 0.3321, 0.9597], ["O", 0.4602, 0.6732, 0.8395], ["O", 0.2855, 0.866, 0.7178], ["Ti", 0.9455, 0.6053, 0.7682], ["O", 0.9916, 0.5219, 0.6585], ["Ti", 0.4953, 0.6692, 0.6795], ["O", 0.9649, 0.913, 0.8024], ["Ti", 0.3647, 0.4976, 0.7582], ["O", 0.1599, 0.6654, 0.8661], ["N", 0.9691, 0.7671, 0.7434], ["Ti", 0.6907, 0.1894, 0.6844], ["O", 0.1931, 0.8504, 0.658], ["O", 0.0899, 0.2506, 0.7121], ["O", 0.9183, 0.1822, 0.8065], ["La", 0.8503, 0.2628, 0.7536], ["Ti", 0.3453, 0.9887, 0.8671], ["O", 0.3235, 0.2893, 0.9062], ["Ti", 0.1283, 0.4903, 0.8804], ["N", 0.7023, 0.8932, 0.7853], ["La", 0.9365, 0.6751, 0.8543], ["O", 0.4548, 0.4963, 0.7988], ["O", 0.1902, 0.3427, 0.6587], ["O", 0.6492, 0.8316, 0.9619], ["N", 0.4633, 0.9274, 0.8461], ["O", 0.7686, 0.0436, 0.8532], ["La", 0.4103, 0.8204, 0.9309], ["O", 0.8292, 0.3493, 0.7075], ["Ti", 0.8376, 0.9758, 0.8149], ["Ti", 0.355, 0.9938, 0.6792], ["O", 0.3212, 0.9724, 0.9079], ["O", 0.9935, 0.5067, 0.9135], ["N", 0.4518, 0.3872, 0.7473]]}, "definitions": "The barrier for holes is the channel's valence edge less the insulator's, and that for electrons is the insulator's conduction edge less the channel's. By our own rule, the glass's valence edge passes over one filled level for every 20 anions, which in oxides usually puts it 0.2 to 0.7 eV under the highest, and with nitrogen can put it further. Its conduction edge passes over up to as many empty levels that are spread over fewer than ten atoms.", "run_times": ["r²SCAN and HSE06 on the channel's crystal (8 atoms): 8 s on 16 vCPUs (Intel Xeon).", "melt, quench and vibrations of the glass with PET-MAD, 6 runs (100 atoms): 874 to 1,607 s each on 4 vCPUs (Intel Xeon).", "r²SCAN relaxation of the glass in the DFT code, 6 runs (100 atoms): 153 to 764 s each on 16 vCPUs (AMD EPYC, Intel Xeon).", "levels of the glass in the DFT code, once with HSE06 and twice with dielectric-dependent PBE0, 6 runs (100 atoms): 286 to 585 s each on 16 vCPUs (AMD EPYC, Intel Xeon).", "melt and quench of the insulator on the channel with PET-MAD, 10 runs (271 atoms): 593 to 1,262 s each on 16 vCPUs (AMD EPYC, Intel Xeon).", "r²SCAN relaxation of the stack in the DFT code, 10 runs (367 atoms): 201 to 1,029 s each on 16 vCPUs (AMD EPYC, Intel Xeon)."]}